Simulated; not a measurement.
{"formula": "Sc3Zr3FeBi2", "space_group": "P-62m", "property": "magnetic ground state among collinear orders", "method": {"name": "r²SCAN", "program": "dft", "known_error": "On metals of V to Ni other than oxides and halides in our tests, it told rightly whether a magnet has a net moment or is an antiferromagnet in 82 of 96, made strong magnets' net moments 14% too large on average, and gave moments to 13 of 22 that have no magnetic order. Its competing phases and elements may have used any of our builds. Put on one zero, their energies agreed within 0.13 meV per atom in nine of ten, but about one magnetic run in fifty ended in another state."}, "notes": ["The moments are spins alone, and a site's is that within a sphere whose radius is about 0.4 of its atom's shortest bond.", "The values with spin–orbit coupling rest on a further run, with no atom moved and the spins started along c. All the others leave it out.", "The polarisation is averaged over about 0.1 eV.", "Moments that are too large can reverse the polarisation's sign, as they do in iron.", "r²SCAN puts the magnetic metals Cr, Fe and Co too low in energy beside many of their compounds, so one that has been made can seem unstable, most of all where that element is among its competing phases.", "In our tests r²SCAN made most magnetic metals' net moments too large, a few by over half. A weak moment can be several times too large, and even a large one may not be real."], "caution": "Some of these results are doubtful; see the notes after them.", "structure": {"cell": {"a": 7.788, "c": 3.962}, "sites": [["Sc", "3f", 0.3927, 0, 0], ["Zr", "3g", 0.7728, 0, 0.5], ["Fe", "1a", 0, 0, 0], ["Bi", "2d", "1/3", "2/3", 0.5]], "relaxed_in": "r²SCAN", "starting_structure": "a calculated one from the Open Quantum Materials Database"}, "values": {"magnetic_order": "ferromagnetic", "kind_of_order_is_decided_in_this_method": true, "net_moment_μB_per_formula_unit": 3.04, "magnetisation_T": 0.17, "site_moments_μB": {"Sc": 0.14, "Fe": 2.31}, "spin_polarisation_at_fermi_level_percent": 26, "with_spin_orbit": {"sizes_of_spin_moments_μB": {"Fe": 2.31}, "net_spin_moment_μB_per_formula_unit": 3.03}, "without_it_on_the_same_k_points": {"sizes_of_spin_moments_μB": {"Fe": 2.31}, "net_spin_moment_μB_per_formula_unit": 3.02}, "list_of_orders": [{"order": "parallel spins", "energy_meV_per_magnetic_atom": 0}, {"order": "spins opposed in none of the Fe–Fe pairs at 3.96 Å and 1/3 at 7.79 Å", "energy_meV_per_magnetic_atom": 19.5}, {"order": "spins opposed in none of the Fe–Fe pairs at 3.96 Å and 2/3 at 7.79 Å", "energy_meV_per_magnetic_atom": 41}, {"order": "spins opposed in all of the Fe–Fe pairs at 3.96 Å and none at 7.79 Å", "energy_meV_per_magnetic_atom": 107}]}, "ground_state": {"method": "r²SCAN", "program": "dft", "energy_above_hull_meV_per_atom": 53}, "notes_on_the_results": {"notes": ["By their coarse meshes of k-points, the list's energies can be several meV off.", "This is the lowest state found from ten collinear starts. The list's distances and energies, per Fe, are from rougher runs with fewer k-points, on the structure relaxed from parallel spins. With the two compared states relaxed and with the full k-points, the best other state of short period (spins opposed in none of the pairs at 3.96 Å and 2/3 at 7.79 Å) lies 44 meV per Fe higher. An order that turns over less often, as with two layers up and two down, or unevenly, as with one spin in four, lies closer to parallel spins, at +23 meV per Fe with the full k-points, but isn't counted as the best other state. The list leaves out further states, from +113 up."]}}